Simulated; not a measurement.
{"formula": "PtAg3", "space_group": "Pm-3m", "property": "pair of antisites", "of": {"defect": "Ag and Pt on each other's sites", "charge": 0}, "method": {"name": "r²SCAN supercell, relaxed in a fixed cell", "program": "dft", "known_error": "It wasn't checked against measurement; in seven tests a larger cell changed it by up to 0.34 eV, and may change it by more where the two atoms aren't neighbours or leave their sites."}, "notes": ["Two nearby atoms of unlike elements, from among Ag and Pt, were exchanged in a supercell of 48 atoms that repeats every 9.9 Å, and all atoms were relaxed in the fixed cell.", "The values leave out spin–orbit coupling."], "structure": {"cell": {"a": 4.051}, "sites": [["Pt", "1a", 0, 0, 0], ["Ag", "3c", 0, 0.5, 0.5]], "relaxed_in": "r²SCAN", "starting_structure": "a calculated one from the Materials Project"}, "values": {"energy_to_exchange_two_nearby_atoms_eV": 0.0}, "ground_state": {"method": "r²SCAN", "program": "dft", "energy_above_hull_meV_per_atom": 27, "magnetic_order": "none"}, "notes_on_the_results": {"notes": ["The pair is Ag–Pt (2.86 Å), whose exchange takes 0.00 eV.", "The mean distance to the atoms that were nearest to each site goes from 2.86 to 2.85 Å with Pt on Ag's site (9 Ag and 3 Pt) and from 2.86 to 2.88 Å with Ag on Pt's site (1 Pt and 11 Ag).", "A learned potential (PET-OMat) gave DFT its first guess, and found no other low minimum by pushing the atoms around this pair, leaving aside any in which it goes back."]}, "run_times": {"this_property": ["The learned potential PET-OMat, relaxations of a supercell with an antisite pair (48 atoms, 1 defect position): 21 s on 16 vCPUs (AMD EPYC).", "r²SCAN relaxation in a fixed cell, 2 runs (48 atoms, 3×3×3 k-mesh): 81 s (4 steps) and 2.0 min (3 steps) on 16 vCPUs (AMD EPYC).", "r²SCAN single point, 3 runs (48 atoms): from 2.2 min (3×3×3 k-mesh, spin-polarised) to 4.5 min (192 k-points) on 16 vCPUs (AMD EPYC), summing to 8.9 min.", "r²SCAN single point, 2 runs (4 atoms): 7 s (324 k-points) and 25 s (2,304 k-points) on 4 vCPUs (AMD EPYC).", "Together these used 3.4 vCPU-hours.", "Its runs, timed or not, include those on the perfect crystal."]}}